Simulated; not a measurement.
{"formula": "GeTe", "space_group": "R3m", "property": "point defect", "of": {"defect": "interstitial Ge"}, "method": {"name": "r²SCAN+rVV10 supercell at one k-point, searched from several starting structures in PBEsol, corrected for its size, and set against HSE06's band edges, with the energies of the states that are stable or nearly so from a larger supercell of 100 atoms", "program": "VASP 6.6.1, with our DFT code for the band edges and the permittivity, and pydefect 0.10.1 for the correction", "known_error": "This sort of defect wasn't checked systematically, but donors' levels deeper than 0.1 eV were 0.4 eV from measured ones on average, and anion vacancies' 0.6 eV; formation energies were 0.5 eV off for Schottky and Frenkel pairs, nearly all in halides, and a like calculation of neutral oxygen vacancies was 0.8 eV off; those tests had no larger supercell."}, "notes": ["Charges from +4 to −2 were calculated, in a supercell of 50 atoms whose images lie 10.8 Å apart. There, at one mean-value k-point, away from Γ, VASP relaxed 27 defect structures with PBEsol, and then, with r²SCAN+rVV10, the best at each charge that the defect held. A relaxation stops, often at its first step in the second functional, once it is predicted to gain under 4 meV more in the first or 8 meV in the second, and that gain is counted. One that runs out of steps may have up to 50 meV left. The size correction (after Kumagai and Oba) uses a static permittivity of 39 to 104 by axis.", "The remaining notes are on the crystal's structure and ground state.", "A real form can lie above another if it is made at high pressure or temperature. DFT can also misrank two forms, as r²SCAN puts rutile above anatase, and hcp Co above bcc.", "Without spin–orbit coupling, a narrow gap in r²SCAN+rVV10 of a compound of Sb, Te, Hg or Tl can be too wide as well as too narrow."], "caution": "Some of these results are doubtful; see the notes after them.", "values": {"host_band_gap_eV": 0.73, "stable_charges": [2, 0, -1], "transition_levels": [{"charges": "+2/0", "above_valence_band_eV": 0.15, "below_conduction_band_eV": 0.57}, {"charges": "0/-1", "above_valence_band_eV": 0.47, "below_conduction_band_eV": 0.26}], "formation_energy_with_fermi_level_at_valence_band_top_eV": {"+4": 2.44, "+3": 2.41, "+2": 1.87, "+1": 2.15, "0": 2.17, "-1": 2.64, "-2": 3.49}, "formation_energy_with_fermi_level_in_mid_gap_eV": 2.17, "growth_for_these_energies": {"favours_the_defect": "most", "chemical_potentials_from_elements_at_0_K_eV": {"Ge": 0.0}, "in_equilibrium_with": ["elemental Ge"]}, "opposite_growth": {"chemical_potentials_from_elements_at_0_K_eV": {"Ge": -0.09}, "in_equilibrium_with": ["elemental Te"], "adds_to_formation_energy_eV": 0.09}, "unpaired_electrons": {"+2": 0, "0": 0, "-1": 1}, "capture_of_a_carrier": {"charge_before": 2, "captures": "electron", "zero_phonon_line_eV": 0.44, "relaxation_energy_eV": 0.17, "mean_phonon_energy_meV": 11, "huang_rhys_factor": 14.8, "classical_barrier_to_nonradiative_capture_eV": 0.11, "emission_peak_if_radiative_eV": 0.28, "emission_width_at_300_K_eV": 0.22}}, "structure": {"cell": {"a": 4.172, "c": 10.81}, "sites": [["Ge", "3a", 0, 0, 0], ["Te", "3a", 0, 0, 0.4677]], "relaxed_in": "r²SCAN+rVV10", "starting_structure": "a calculated one from the Materials Project"}, "ground_state": {"method": "r²SCAN+rVV10", "program": "our DFT code", "energy_above_hull_meV_per_atom": 24, "magnetic_order": "none"}, "notes_on_the_results": {"notes": ["Aligned by the mean electrostatic potential, HSE06's valence-band top lies 0.09 eV below r²SCAN+rVV10's, and its conduction-band bottom 0.12 eV above r²SCAN+rVV10's, whose gap is 0.52 eV with the supercell's settings. These values leave out spin–orbit coupling, which narrows the ground state's gap by 0.08 eV. Unless it is said below, a deep level stays put while those edges move, so its depth changes by that edge's shift.", "With r²SCAN+rVV10, VASP also relaxed the states that are stable or nearly so in a larger supercell, of 100 atoms whose images lie 14.0 Å apart, and corrected them likewise. That changed their energies by −0.10 eV at +2, −0.17 eV at +1, −0.60 eV at 0, −0.25 eV at −1 and +0.11 eV at −2. The results include those changes, while the structures, the relaxation that follows a capture and any other state's energy are the first cell's. Counting from the valence-band top, the first cell alone gave (+2/−1) at 0.31 eV; (−1/−2) at 0.49 eV. A still larger cell might move the formation energy by up to as much again, either way.", "The level (+2/0) takes more than one electron at once (negative U), and there the charge +1 lies 0.13 eV higher.", "At a charge of +2, it has 4 Ge at 2.68 to 3.22 Å and 4 Te at 2.76 to 3.07 Å. At a charge of 0, it has 2 Ge at 2.54 to 2.68 Å and 3 Te at 2.69 to 2.93 Å. At a charge of −1, with one unpaired electron and 40% of the atoms' spin on four Ge and one Te, it has 1 Te at 2.54 Å and 3 Ge at 2.55 to 2.58 Å, and one Te atom has moved 1.0 Å away from it.", "At a charge of −2 it or the atoms near it can rearrange, but the best such structure that was found misses being stable by 0.12 eV where it comes nearest: it has 1 Te at 2.50 Å and 3 Ge at 2.51 Å, and one Te atom has moved 1.2 Å away from it.", "At a charge of +2 the defect can capture an electron from the conduction-band bottom, which frees 0.44 eV. The atoms then move, by 4.6 amu^½ Å in mass-weighted distance, and give 0.17 eV to phonons, so the emission peaks at 0.28 eV. Of that relaxation, 0.02 eV is the correction for the cell's size, mostly for the ions' polarisation beyond it. The motion and its forces are only those within the cell. By the forces that set off that motion, the phonons' mean energy is 11 meV, and so the Huang–Rhys factor is 15. That makes the band 0.10 eV wide at half its height in the cold, and 0.22 eV at 300 K. The two states' parabolas cross 0.11 eV up, which is the classical barrier to capture without light. Any error in HSE06's gap passes into these energies. This capture is at the level (+2/+1), 0.28 eV above the valence-band top and 0.44 eV below the conduction-band bottom. That isn't among the levels above, since the state at a charge of +1 misses being stable by 0.13 eV where it comes nearest. In that state, with one unpaired electron and 39% of the atoms' spin on three Ge, it has 3 Ge at 2.63 to 2.77 Å and 4 Te at 2.65 to 3.16 Å. Stiff modes rule the phonons' mean energy, so the Huang–Rhys factor is a lower bound. In our tests in GaN, this method's emission peaks were 0.15 to 0.9 eV too low.", "That near the valence-band top, and at so high a charge, (+2/0) may not lie in the gap at all, given the error of the correction for the cell's size.", "At a charge of +4 and +3, where it isn't stable, the last carriers may be the band's own, which only so small a cell holds near the defect. Each charge's spin was chosen in PBEsol, at a k-point that splits degenerate levels, so a higher one may be the true one. At a charge of 0 the larger supercell changed the energy by far more than is usual, so the two cells may have relaxed to different structures, and the energies and levels there are less sure. Only the nearest neighbours are listed, so longer bonds may be left out.", "The remaining notes are on the crystal's structure and ground state.", "The crystal lies 24 meV per atom above another structure of this formula, one from Alexandria in space group R-3m, whose strongest bonds, judged by their lengths, form layers."]}, "run_times": {"this_property": ["Our DFT code, r²SCAN single point, 2 runs (2 atoms): 4 s (9×9×9 k-mesh) and 7 s (196 k-points) on 4 vCPUs (Intel Xeon).", "Our DFT code, r²SCAN single point with band energies, 4 runs (2 atoms): from 4 s (432 k-points, bands at 45 k-points) to 12 s (432 k-points, bands at 249 k-points) on 4 vCPUs, summing to 24 s.", "Our DFT code, HSE06 single point with band energies (2 atoms, 7×7×7 k-mesh, bands at 8 k-points): 24 s on 16 vCPUs (AMD EPYC).", "Our DFT code, r²SCAN DFPT Γ-point phonons, permittivity and Born charges with their ground state (2 atoms, 9×9×9 k-mesh, 18×18×18 k-mesh for the density and further k-points of its own for the field's response): 2.0 min on 4 vCPUs (AMD EPYC).", "pydefect, finite-size charge corrections, 33 runs: 2 to 3 s each on 4 vCPUs, summing to 69 s.", "Its runs, timed or not, include those on the perfect crystal, and any on an element, but not those behind its hull of competing phases."]}}